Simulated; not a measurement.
{"formula": "La3FeInS7", "space_group": "P6_3", "property": "lattice thermal conductivity", "of": {"temperature_K": 600}, "method": {"name": "the phonons' Boltzmann equation with three-phonon, four-phonon and isotope scattering but none by spins, and wave-like tunnelling between branches, on forces from r²SCAN", "program": "The DFT code, phono3py 4.13 and FourPhonon 1.3, with our own scripts for the force constants", "known_error": "In our tests near 300 K, some in PBEsol, crystals that were too anharmonic for this method or had imaginary modes came out at 0.3 to 4 times the measured value."}, "notes": ["An element's sites are numbered in the order in which the structure lists them.", "Wavevectors q are in the reciprocal axes of the conventional cell.", "The remaining notes are on the crystal's structure and ground state.", "r²SCAN can choose the wrong magnetic order, or give one to a crystal that really has none."], "caution": "Some of these results are doubtful; see the notes after them.", "structure": {"cell": {"a": 10.179, "c": 6.337}, "sites": [["La", "6c", 0.1497, 0.3737, 0], ["Fe", "2a", 0, 0, 0.3109], ["In", "2b", "1/3", "2/3", 0.4275], ["S", "2b", "1/3", "2/3", 0.8067], ["S", "6c", 0.0829, 0.5683, 0.2613], ["S", "6c", 0.0939, 0.2268, 0.5722]], "relaxed_in": "r²SCAN", "starting_structure": "a measured one from the Crystallography Open Database"}, "values": {"conductivity_W_per_m_K": null}, "ground_state": {"method": "r²SCAN", "program": "dft", "energy_above_hull_meV_per_atom": 13, "magnetic_order": "antiferromagnetic", "kind_of_order_is_decided_in_this_method": false}, "notes_on_the_results": {"notes": ["The conductivity isn't settled, since at 600 K the calculated widths of its phonons are on average 12.4% of their frequencies, and we trust this perturbation theory only up to 8%. The fitted force constants give no imaginary phonon.", "The solution itself came to 0.58 W/(m K), as a mean over directions. That and the figures below may be far off, and count as no values. In our tests, crystals that were too anharmonic mostly came out at 0.4 to 0.9 times their measured conductivities, but CuI at 4 times. The force constants were fitted to the forces in 30 randomly displaced supercells, with Born charges found by perturbation theory with PBEsol+U, on the crystal as relaxed in that, with a U of 3.5 eV on Fe.", "By direction, the solution came to 0.51 W/(m K) in the plane of a and b, and 0.70 along c.", "The forces are those of the antiferromagnetic state that was calculated, at 0 K. Its spins then have less symmetry than the crystal, so the fit averages the force constants over their domains, and misses the harmonic forces by 1.9%. Heat that the spins carry is left out, and so is their scattering of phonons. That scattering would lower the lattice's part, above all where the spins are disordered. In our test at 300 K, MnF₂, MnO and MnTe, and NiO and Fe₂O₃ with a U, came out at 0.7 to 1.4 times their measured conductivities, but Cr₂O₃ at 3.4 times.", "The heat capacity is 1.72 MJ/(m³ K). In displacements as large as classical thermal motion's, the cubic forces are 27% of the harmonic ones. The strongest bonds set that figure, which says little of a loosely held atom. Over all the modes, most of which carry little heat, the phonons' widths are on average 12.4% of their frequencies. Four-phonon collisions make 15% of the scattering of those that carry the heat.", "Half of the heat is carried by phonons below 30 cm⁻¹, and nine tenths below 105, in a spectrum that reaches 366 and whose widest gap runs from 326 to 357. Half is carried by free paths of over 7.7 nm, in modes that hold 0.35% of the heat capacity. Half is carried by phonons that are faster than 2.0 km/s, and half by those that live longer than 3.4 ps. These medians follow whichever modes still carry the heat, so more scattering can raise them.", "By frequency, in steps of 20 cm⁻¹ from zero, the shares of the heat are 23, 47, 12, 6, 2, 3, 2 and 2%, with 4% above 160. By branch, counted from the lowest at each wavevector, the first 6 carry 17, 28, 31, 2, 2 and 2%, and the other 66 together 19%.", "These are the 8 modes with the largest shares of the heat on this mesh of 225 wavevectors, each with its number of equivalent wavevectors, its frequency, speed and lifetime, and their joint share: branch 3 at q = (0, 0, 1/9), ×2, 24 cm⁻¹, 4.1 km/s, 18 ps, 11.2%; branch 3 at q = (1/5, 0, 1/9), ×12, 38 cm⁻¹, 3.4 km/s, 3.5 ps, 9.2%; branch 2 at q = (1/5, 0, 0), ×6, 18 cm⁻¹, 2.4 km/s, 11 ps, 8.5%; branch 3 at q = (1/5, 0, 0), ×6, 29 cm⁻¹, 3.4 km/s, 3.8 ps, 6.3%; branch 2 at q = (1/5, 0, 1/9), ×12, 20 cm⁻¹, 1.9 km/s, 5.6 ps, 4.6%; branch 1 at q = (1/5, 0, 1/9), ×12, 17 cm⁻¹, 1.9 km/s, 3.4 ps, 3.0%; branch 1 at q = (0, 0, 1/9), ×2, 10 cm⁻¹, 2.4 km/s, 13 ps, 2.7%; branch 2 at q = (1/5, 1/5, 0), ×6, 31 cm⁻¹, 2.2 km/s, 4.7 ps, 2.3%. The modes nearest Γ also stand for the longer waves that the mesh misses, so their shares, and those of the lowest frequencies, depend on the mesh. The four-phonon rates are sampled at random, so the lifetime and share of a mode that is scattered mostly that way can be far off.", "It would be 9% higher without four-phonon scattering, the same with one isotope of each element, and the same by relaxation times. Tunnelling between modes gives 54% of it, or 0.31 W/(m K), which is left out of the shares of the heat above. Our own correction for the longest sound waves, which phono3py's mesh samples poorly, gives 9% of the conductivity. In grains of 100 nm, whose walls scatter every phonon, it is 0.54 W/(m K), or 93% as much. Of the heat in those grains, tunnelling aside, half is carried below 32 cm⁻¹ and nine tenths below 116, and the lowest three branches carry 72%. With the bulk crystal's tunnelling, the conductivity within such a grain is 0.49 W/(m K) along a, 0.49 along b and 0.64 along c. Tunnelling isn't calculated again for the mean values without four-phonon scattering, with one isotope of each element and in grains, but is held at 0.31 W/(m K).", "By the fitted force constants, the lowest optical mode at Γ is 48 cm⁻¹, moving the atoms mostly perpendicular to c, with 83% of its kinetic energy on La and 15% on S; and the lowest mode of the waves that double the cell, at M, is 28 cm⁻¹, moving the atoms mostly perpendicular to c, with 61% of its kinetic energy on La, 20% on S (11% on S2) and 18% on In. Under 40 cm⁻¹ the fit can be off by tens of cm⁻¹, and can hide a weak instability.", "At 600 K its phonons are strongly damped. Heat then also shifts their frequencies, which is left out, and can change the value by a third or more.", "A separate calculation of its harmonic spectrum, by frozen waves, found no imaginary mode at its own wavevectors.", "The remaining notes are on the crystal's structure and ground state.", "The magnetic order is undecided, since the states that were compared may fill their orbitals differently.", "A distortion to a lower symmetry strains the crystal by up to 0.6% and shifts atoms by up to 0.04 Å, which is averaged out in the structure that is given.", "Without a U, the gap in r²SCAN of a compound with moments on an open d shell can be several times too narrow."]}, "run_times": {"this_property": ["Drawing of randomly displaced supercells: 3 s on 4 vCPUs (Intel Xeon).", "r²SCAN single point, 32 runs (spin-polarised): from 4.0 min (144 atoms, 2 k-points) to 19 min (240 atoms, 2 k-points) on 16 vCPUs (AMD EPYC), summing to 5.3 h.", "r²SCAN single point, 2 runs (240 atoms, 2×2×2 k-mesh, spin-polarised): 54 to 77 min each on 32 vCPUs (Intel Xeon).", "PBEsol+U single point, 4 runs (spin-polarised): from 50 s (48 atoms, 12 k-points) to 3.3 min (48 atoms, 40 k-points) on 16 vCPUs (AMD EPYC), summing to 6.5 min.", "PBEsol+U search for the lowest filling of the orbitals (48 atoms, 4 k-points, spin-polarised, light settings): 9.4 min on 16 vCPUs (AMD EPYC).", "PBEsol+U relaxation (48 atoms, 12 k-points, spin-polarised, 6 steps): 1.8 min on 16 vCPUs (AMD EPYC).", "PBEsol+U single point with band energies, 3 runs (24 atoms, 80 k-points, spin-polarised): from 65 s (bands at 17 k-points) to 2.1 min (bands at 54 k-points) on 16 vCPUs (AMD EPYC), summing to 4.8 min.", "PBEsol+U DFPT permittivity and Born charges with their ground state (24 atoms, 32 k-points, 256-point k-mesh for the field's response in a reduced basis, spin-polarised): 14 min on 32 vCPUs (Intel Xeon).", "phono3py and FourPhonon, phonon Boltzmann transport with three-phonon scattering and randomly sampled four-phonon processes, after a fit of force constants to given forces (24 atoms, 225 three-phonon q-points): 2.8 min on 16 vCPUs (Intel Xeon).", "Together these used 169 vCPU-hours."]}}